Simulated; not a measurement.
{"formula": "Pr2O2Te", "space_group": "I4/mmm", "property": "point defect", "of": {"defect": "O on Te's site"}, "method": {"name": "HSE06 supercell at one k-point, with the atoms held where r²SCAN left them after a search in PBEsol, and corrected for its size", "program": "VASP 6.6.1, with our DFT code for the band gap and the permittivities, and pydefect 0.10.1 for the correction"}, "notes": ["Charges from +2 to −2 were calculated, in a supercell of 60 atoms whose images lie 11.6 Å apart. There, at one mean-value k-point, away from Γ, VASP relaxed 17 defect structures with PBEsol, and then, with r²SCAN, the best at each charge that the defect held. A relaxation stops, often at its first step in the second functional, once it is predicted to gain under 4 meV more in the first or 8 meV in the second, and that gain is counted. One that runs out of steps may have up to 50 meV left. The size correction (after Kumagai and Oba) uses a static permittivity of 14 to 23 by axis.", "A real Pr ion may take a hole itself, and turn tetravalent, so a state or level that has holes on other atoms may not be real.", "The remaining notes are on the crystal's structure and ground state.", "Pr is calculated as trivalent, with its 4f electrons held in the core, so their moment and levels are left out. Its PAW file is pslibrary's, regenerated with an added f projector that was set by agreement with VASP.", "Pr's filled 4f level can really lie above the anions' bands, and narrow the gap greatly.", "The gap in r²SCAN is usually too narrow, unless a real 4f level lies inside it.", "With spin–orbit coupling a gap in r²SCAN is usually too narrow, so it needn't be nearer the real one than the gap without.", "The ground state's values with spin–orbit coupling are our DFT code's without it, plus the changes that VASP finds in r²SCAN, since our DFT code can't add it with our PAW files that hold 4f electrons in the core."], "caution": "Some of these results are doubtful; see the notes after them.", "structure": {"cell": {"a": 4.097, "c": 13.063}, "sites": [["Pr", "4e", 0, 0, 0.3406], ["O", "4d", 0, 0.5, 0.25], ["Te", "2a", 0, 0, 0]], "relaxed_in": "r²SCAN", "starting_structure": "a measured one from the Crystallography Open Database"}, "values": {"host_band_gap_eV": 2.36, "stable_charges": [2, 0], "transition_levels": [{"charges": "+2/0", "above_valence_band_eV": 0.62, "below_conduction_band_eV": 1.74}]}, "ground_state": {"method": "r²SCAN", "program": "our DFT code", "energy_above_hull_meV_per_atom": 0, "magnetic_order_without_4f_moments": "none"}, "notes_on_the_results": {"notes": ["VASP then ran HSE06 on four of the defect's structures and on the perfect cell, with the atoms held. Those are the states that were stable in r²SCAN or might become so, and the hybrid hasn't tested any other charge. The valence-band top is the perfect cell's highest level, moved by r²SCAN's step from its k-point to the true top, and the gap of 2.4 eV is HSE06's by our DFT code. These values leave out spin–orbit coupling, which narrows the ground state's gap by 0.12 eV. The 4f electrons of Pr are held in the core, so any band edge, level or trapping that they would bring is left out.", "As the Fermi level rises through the gap, the defect's charge goes from +2 to 0. (+2/0) lies 0.62 eV above the valence-band top and 1.74 eV below the conduction-band bottom. It takes more than one electron at once (negative U), and there the charge +1 lies 0.32 eV higher. No negative state was found to be stable in the gap.", "Counting from the valence-band top, the study from r²SCAN's energies, in the same gap, has (+2/0) at 0.59 eV.", "At a charge of 0, it has 2 Pr at 2.26 Å, 2 Te at 3.34 Å and 4 O at 3.55 Å, where Te had 8 Pr at 3.57 Å, 8 O at 3.86 Å and 4 Te at 4.10 Å (of which 6 Pr are now 3.94 to 5.03 Å away, 4 O are now 4.67 Å away and 2 Te are now 5.00 Å away), and lies 1.6 Å off the site. At a charge of +2, it has 2 Te at 2.11 to 4.01 Å, 4 Pr at 2.49 to 3.45 Å and 2 O at 3.28 Å, where Te had 8 Pr at 3.57 Å, 8 O at 3.86 Å and 4 Te at 4.10 Å (of which 4 Pr are now 5.08 to 5.60 Å away, 6 O are now 4.18 to 5.43 Å away and 2 Te are now 4.97 to 6.08 Å away), and lies 2.4 Å off the site.", "At a charge of +2 it has moved so far that it is really an interstitial beside a vacancy. An electron that might trap itself beside it wasn't sought. Only the nearest neighbours are listed, so longer bonds may be left out.", "The remaining notes are on the crystal's structure and ground state.", "The ground state's band edges weren't searched for again with spin–orbit coupling, so its gap with that may be too wide."], "on_the_method": {"known_error": "This sort of defect wasn't checked systematically, but donors' levels deeper than 0.1 eV were 0.3 eV from measured ones on average, and anion vacancies' 0.5 eV."}}, "run_times": {"this_property": ["Our DFT code, r²SCAN single point (5 atoms, 100 k-points): 9 s on 4 vCPUs (Intel Xeon).", "Our DFT code, HSE06 single point with band energies (5 atoms, 147 k-points, bands at 4 k-points): 44 s on 16 vCPUs (AMD EPYC).", "Our DFT code, r²SCAN single point with band energies (5 atoms, 147 k-points, bands at 4 k-points): 11 s on 4 vCPUs (Intel Xeon).", "Our DFT code, r²SCAN DFPT Γ-point phonons, permittivity and Born charges with their ground state (5 atoms, 147 k-points, 256-point k-mesh for the field's response in a reduced basis, 1,872-point k-mesh for the sum of the electric susceptibility): 3.2 min on 4 vCPUs (Intel Xeon).", "pydefect, finite-size charge corrections, 20 runs: 2 to 4 s each on 4 vCPUs (Intel Xeon), summing to 51 s.", "Its runs, timed or not, include those on the perfect crystal, and the semilocal search for the defect's structures."]}}